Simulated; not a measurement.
{"formula": "Ga2UBr6", "space_group": "P2_1/c", "property": "Bader charges", "method": {"name": "r²SCAN+U (U = 1 eV on uranium), with Bader's analysis of the density", "program": "our DFT code", "known_error": "In our tests on over 100 crystals, our DFT code's and VASP's mean charges of an element differed by 0.01 e in the median, and by about 0.3 e at most, in perchlorates, where our DFT code's match a calculation with all the electrons."}, "notes": ["A Bader charge is not an oxidation state: in a salt it's usually smaller, and in an alloy it also counts how the atoms share the space.", "Our own script averages the atoms' charges, and gives any maximum of the density on a bond between two like atoms of a non-metal or metalloid to those atoms.", "The values leave out spin–orbit coupling.", "The remaining notes are on the crystal's structure and ground state.", "The ground state's moments on uranium are the spins alone, without the orbital moments that spin–orbit coupling brings. The real moments on uranium, and their order, may be quite different, or they may vanish.", "In our tests on UO₂, CeO₂ and CeF₃, the gap in r²SCAN+U was about 1 to 3 eV too narrow (against the measured gaps in Chen and Kaltsoyannis, J. Phys. Chem. C 126, 11426, 2022; Lukens et al., Chemical Science, 2023; and Itoh et al., Journal of Luminescence, 2009).", "r²SCAN+U can choose the wrong magnetic order, or give one to a crystal that really has none."], "caution": "The crystal's structure or ground state is in some doubt; see the notes after the results.", "values": {"mean_charges_e": {"Ga": 0.7, "U": 2.24, "Br": -0.61}, "mean_basin_volumes_Å3": {"Ga": 25.7, "U": 20.1, "Br": 39.9}}, "structure": {"cell": {"a": 7.418, "b": 7.968, "c": 12.464, "beta": 121.41}, "sites": [["Ga", "4e", 0.3308, 0.1127, 0.8021], ["U", "2a", 0, 0, 0], ["Br", "4e", 0.1023, 0.0378, 0.2469], ["Br", "4e", 0.2379, 0.7086, 0.0676], ["Br", "4e", 0.3665, 0.1792, 0.0479]], "relaxed_in": "r²SCAN+U (U = 1 eV on uranium)", "starting_structure": "a calculated one from the Alexandria database"}, "ground_state": {"method": "r²SCAN+U", "program": "our DFT code", "energy_above_hull_meV_per_atom": 98, "magnetic_order": "ferromagnetic", "kind_of_order_is_decided_in_this_method": false}, "notes_on_the_results": {"notes": ["The remaining notes are on the crystal's structure and ground state.", "The magnetic order is undecided, since the lowest states are too close to rank with confidence. The spins lie 7.4 Å or more apart and hardly couple, so they would be paramagnetic at all but the lowest temperatures.", "The gap depends on the order: in r²SCAN+U and on the same k-points, another state, with opposed spins and no net moment, has a gap that is 0.06 eV wider."]}, "run_times": {"this_property": ["Our DFT code, r²SCAN+U single point with Bader charges (18 atoms, 72 k-points, spin-polarised): 32 s on 16 vCPUs (AMD EPYC)."]}}